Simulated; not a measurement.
{"formula": "Ba3Se2S", "space_group": "Immm", "property": "lattice thermal conductivity", "of": {"temperature_K": 600}, "method": {"name": "the phonons' Boltzmann equation with three-phonon, four-phonon and isotope scattering, and wave-like tunnelling between branches, on forces from r²SCAN+rVV10", "program": "The DFT code, phono3py 4.13 and FourPhonon 1.3, with our own scripts for the force constants", "known_error": "In our test of r²SCAN near 300 K on 44 crystals that are bonded in three dimensions, it lay typically 13% above single crystals' measured values and 50% above polycrystals', and one in ten was off by a factor of 2."}, "notes": ["Se and S are ordered here on sites with like surroundings, over which a real sample may mix them at random. The conductivity is the ordered model's. Scattering by disorder is left out, so the disordered alloy's may be several times lower, above all where it mixes unlike masses.", "The conductivity is a mean over directions, for the perfect lattice as it is at 0 K, whether or not that survives to this temperature.", "The force constants were fitted to the forces in 156 randomly displaced supercells, with Born charges found by perturbation theory with r²SCAN.", "The strongest bonds set the cubic forces' share, which says little of a loosely held atom.", "The carriers' medians are weighted by the heat that each mode carries, and that of the free path needn't be the product of the other two. These medians follow whichever modes still carry the heat, so more scattering can raise them.", "Branches are counted from the lowest at each wavevector.", "The phonons' mesh has 2,210 wavevectors, and a listed mode's share of the heat is that of all its equivalent wavevectors together. The modes nearest Γ also stand for the longer waves that the mesh misses, so their shares, and those of the lowest frequencies, depend on the mesh. The four-phonon rates are sampled at random, so the lifetime and share of a mode that is scattered mostly that way can be far off.", "Tunnelling between branches is in the conductivity, and is left out of the shares of the heat and of the medians.", "An element's sites are numbered in the order in which the structure lists them.", "Wavevectors q are in the reciprocal axes of the conventional cell.", "The remaining notes are on the crystal's structure and ground state.", "The gap in r²SCAN+rVV10 is typically 20 to 30% too narrow, by our tests."], "values": {"conductivity_W_per_m_K": 2.5, "conductivity_by_axis_W_per_m_K": {"a": 2.5, "b": 2.6, "c": 2.4}, "isotopically_pure_conductivity_W_per_m_K": 2.5, "conductivity_in_100_nm_grains_W_per_m_K": 1.9, "conductivity_by_axis_within_one_100_nm_grain_W_per_m_K": {"a": 1.9, "b": 1.9, "c": 1.7}, "frequency_below_which_heat_is_carried_in_100_nm_grains_cm-1": {"50%": 54, "90%": 95}, "percent_of_heat_by_the_lowest_three_branches_in_100_nm_grains": 66, "lattice_thermal_diffusivity_mm2_per_s": 2.1, "isochoric_heat_capacity_MJ_per_m3_K": 1.18, "heat_carriers": {"median_free_path_nm": 19, "median_speed_km_per_s": 1.8, "median_lifetime_ps": 9.3, "percent_of_heat_capacity_that_carries_half_the_heat": 2.6}, "frequency_below_which_heat_is_carried_cm-1": {"50%": 44, "90%": 88}, "percent_of_heat_by_frequency_cm-1": {"0 to 20": 20, "20 to 40": 25, "40 to 60": 24, "60 to 80": 17, "80 to 100": 8, "100 to 120": 3, "over 120": 2}, "percent_of_heat_by_branch": {"1": 39, "2": 20, "3": 16, "4": 5, "5": 4, "6": 3, "7 to 18": 13}, "modes_that_carry_the_most_heat": [{"branch": 1, "at": "q = (1/17, 1/13, 1/5)", "equivalent_wavevectors": 8, "frequency_cm-1": 14, "speed_km_per_s": 1.9, "lifetime_ps": 140, "percent_of_heat": 2.2}, {"branch": 2, "at": "q = (0, 1/13, 0)", "equivalent_wavevectors": 2, "frequency_cm-1": 7, "speed_km_per_s": 1.9, "lifetime_ps": 410, "percent_of_heat": 1.7}, {"branch": 1, "at": "q = (0, 1/13, 0)", "equivalent_wavevectors": 2, "frequency_cm-1": 7, "speed_km_per_s": 1.8, "lifetime_ps": 410, "percent_of_heat": 1.7}, {"branch": 1, "at": "q = (1/17, 0, 0)", "equivalent_wavevectors": 2, "frequency_cm-1": 8, "speed_km_per_s": 1.8, "lifetime_ps": 370, "percent_of_heat": 1.7}, {"branch": 1, "at": "q = (1/17, 0, 1/5)", "equivalent_wavevectors": 4, "frequency_cm-1": 12, "speed_km_per_s": 1.8, "lifetime_ps": 210, "percent_of_heat": 1.7}, {"branch": 3, "at": "q = (0, 1/13, 1/5)", "equivalent_wavevectors": 4, "frequency_cm-1": 23, "speed_km_per_s": 3.7, "lifetime_ps": 47, "percent_of_heat": 1.6}, {"branch": 2, "at": "q = (1/17, 0, 1/5)", "equivalent_wavevectors": 4, "frequency_cm-1": 12, "speed_km_per_s": 1.9, "lifetime_ps": 170, "percent_of_heat": 1.6}, {"branch": 1, "at": "q = (0, 0, 1/5)", "equivalent_wavevectors": 2, "frequency_cm-1": 9, "speed_km_per_s": 1.9, "lifetime_ps": 260, "percent_of_heat": 1.5}], "heat_capacity_weighted_anharmonic_linewidth_percent_of_frequency": 4.0, "that_linewidth_without_four_phonon_scattering_percent": 2.4, "cubic_forces_at_classical_thermal_displacements_percent_of_harmonic": 26, "four_phonon_percent_of_heat_carrying_phonons_scattering": 16, "tunnelling_percent_of_conductivity": 7}, "structure": {"cell": {"a": 4.618, "b": 6.543, "c": 13.868}, "sites": [["Ba", "2a", 0, 0, 0], ["Ba", "4i", 0, 0, 0.3387], ["Se", "4j", 0.5, 0, 0.1677], ["S", "2d", 0.5, 0, 0.5]], "relaxed_in": "r²SCAN+rVV10", "starting_structure": "a calculated one from the Alexandria database"}, "ground_state": {"method": "r²SCAN+rVV10", "program": "dft", "energy_above_hull_meV_per_atom": 6, "magnetic_order": "none"}, "notes_on_the_results": {"notes": ["The conductivity would be 22% higher without four-phonon scattering, and 1% lower in the relaxation-time approximation.", "Our own correction for the longest sound waves, which phono3py's mesh samples poorly, gives 7% of the conductivity.", "The grains' walls are taken to scatter every phonon. The conductivity in grains includes 0.17 W/(m K) of tunnelling, which was calculated again with the walls' scattering added to the modes' widths. The values by axis within one grain include tunnelling.", "Tunnelling isn't calculated again for the mean values without four-phonon scattering and with one isotope of each element, but is held at 0.16 W/(m K).", "By the fitted force constants, the lowest optical mode at Γ is 70 cm⁻¹, moving the atoms mostly along a, with 89% of its kinetic energy on Ba (89% on Ba2) and 11% on Se; and the lowest mode of the waves that double the cell, at the zone-boundary point q = (0, 0, 1), is 43 cm⁻¹, moving the atoms mostly along b, with 63% of its kinetic energy on Ba (63% on Ba2) and 37% on Se. A mode can be low because its atoms are heavy, so these shares needn't show which atom is held most loosely.", "A separate calculation of its harmonic spectrum, by frozen waves, found no imaginary mode at its own wavevectors."]}, "run_times": {"this_property": ["Drawing of randomly displaced supercells: 1 s on 4 vCPUs (AMD EPYC).", "r²SCAN+rVV10 single point, 64 runs: from 7 s (18 atoms, 18 k-points) to 17 s (30 atoms, 8 k-points) on 16 vCPUs, summing to 11 min.", "r²SCAN+rVV10 single point, 96 runs: from 10 s (18 atoms, 2×2×2 k-mesh) to 27 s (30 atoms, 4 k-points) on 4 vCPUs, summing to 28 min.", "r²SCAN DFPT permittivity and Born charges with their ground state (6 atoms, 64 k-points, further k-points of its own for the field's response): 62 s on 4 vCPUs (AMD EPYC).", "phono3py and FourPhonon, phonon Boltzmann transport with three-phonon scattering and randomly sampled four-phonon processes, after a fit of force constants to given forces (6 atoms, 2,210 three-phonon q-points): 6.3 min on 16 vCPUs (AMD EPYC).", "Together these used 6.6 vCPU-hours."]}}